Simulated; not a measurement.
{"formula": "UNi2Ge2", "space_group": "I4/mmm", "property": "surface energy and work function", "of": {"face": "(0 0 1)", "termination": "half a plane of U, with Ge at 1.25 Å beneath it as cut"}, "method": {"name": "r²SCAN on a slab", "program": "dft", "known_error": "In our r²SCAN tests on four faces of Fe and Ni, work functions were 0.25 to 1.0 eV too low, and Fe's mean surface energy matched measurement; other magnets' are untested."}, "notes": ["The slab was started in the crystal's magnetic order, and no other was tried at the face.", "Its f electrons can settle in other orbitals than the crystal's, which isn't checked directly. In our tests that moved a metal's surface energy by about 0.1 J/m², and made an oxide's far too high.", "The surface stress is rough: in our test on one face of a metal, it went from 0.8 to 1.9 N/m with the mesh and the thickness.", "The moments are sizes, for each element's outermost atoms, however deep those lie. Each is within a sphere whose radius is about 0.4 of its atom's shortest bond, so a change in that bond at the face changes the value by that alone.", "The cut leaves half of one plane on each side, and a face that ends in a whole plane can have very different values.", "The cut breaks 23.5 U–Ge (3.18 Å), 23.5 U–Ni (3.14 Å) and 5.9 Ge–Ge (2.49 Å) bonds per nm², for the two new faces together.", "The slab is bare and stoichiometric. A learned potential (PET-OMat) chose its cut and starting positions, from which r²SCAN relaxed it. A reconstruction may have been missed, and no other thickness was tried.", "The values leave out spin–orbit coupling.", "The remaining notes are on the crystal's structure and ground state.", "A real form can lie above another if it is made at high pressure or temperature. DFT can also misrank two forms, as r²SCAN puts rutile above anatase, and hcp Co above bcc.", "A partly filled 5f shell has several states in r²SCAN, and a calculation can end in one that is up to 0.1 eV per atom above the lowest, with another gap and another ranking of the magnetic orders. In our tests, r²SCAN's volumes for metals with moments on uranium ran from 4% too small to 7% too large.", "DFT can miss strong correlation in the 5f bands of uranium, so the real states at the Fermi level may be quite different.", "r²SCAN can give a metal moments that are too large, or that the real one lacks, and can choose the wrong order."], "caution": "Some of these results are doubtful; see the notes after them.", "values": {"surface_energy_J_per_m2": 1.62, "work_function_eV": 2.91, "tensile_surface_stress_averaged_over_directions_N_per_m": 1.9, "outer_atoms_move_out_from_slab_middle_A": {"U": -0.36}, "moment_within_spheres_of_topmost_atoms_μB": {"U": 2.45}, "their_moment_within_spheres_in_the_crystal_μB": {"U": 2.36}}, "structure": {"cell": {"a": 4.13, "c": 9.462}, "sites": [["U", "2a", 0, 0, 0], ["Ni", "4d", 0, 0.5, 0.25], ["Ge", "4e", 0, 0, 0.3683]], "relaxed_in": "r²SCAN", "starting_structure": "a measured one from the Crystallography Open Database", "slab": {"atoms": 40, "thickness_A": 18.9, "surface_cell": {"a": 4.13, "b": 8.26, "gamma": 90.0}}}, "ground_state": {"method": "r²SCAN", "program": "dft", "energy_above_hull_meV_per_atom": 13, "magnetic_order": "antiferromagnetic", "kind_of_order_is_decided_in_this_method": false}, "notes_on_the_results": {"notes": ["Those differ slightly, which adds to the error of any difference between the runs, and can by itself fail a check.", "The final run lies 0.02 J/m² below the end of the relaxation, so it may be in another state of its spins or orbitals, in which the atoms weren't relaxed.", "The final run leaves forces of up to 0.11 eV/Å, so the moves are rough.", "Another cut of this face gives 1.58 J/m², as the mean of its two sides.", "The remaining notes are on the crystal's structure and ground state.", "The crystal lies 13 meV per atom above another structure of this formula, one built by analogy with a form of UCo₂Ge₂, in space group P4/nmm.", "The ground state's moments on uranium are the spins alone, without the orbital moments that spin–orbit coupling brings. The real moments on uranium, and their order, may be quite different, and in many such metals they vanish.", "Its orders lie further apart than couplings of spins could put them, mostly by their fillings of the 5f orbitals, so the order is in doubt."]}, "run_times": {"this_property": ["The learned potential PET-OMat, first guess at the structure, which DFT may not use (10 atoms): 10 s on 4 vCPUs (Intel Xeon).", "The learned potential PET-OMat, screening and relaxations of candidate slabs, 3 runs (at most 96 atoms): from 58 s (1 face) to 5.3 min (12 faces) on 16 vCPUs (AMD EPYC), summing to 7.7 min.", "r²SCAN relaxation in a fixed cell (50 atoms, 27 k-points, spin-polarised, cell with vacuum, 8 steps): 16 s on one H100 GPU.", "r²SCAN relaxation in a fixed cell, 2 runs (30 atoms, 36 k-points, spin-polarised, cell with vacuum): 6.1 min (5 steps) and 7.3 min (7 steps) on 16 vCPUs (AMD EPYC).", "r²SCAN single point, 7 runs (spin-polarised): from 22 s (10 atoms, 1,372 k-points) to 4.7 min (30 atoms, 84 k-points, cell with vacuum) on 16 vCPUs (AMD EPYC), summing to 17 min.", "r²SCAN single point (10 atoms, 1,456 k-points, spin-polarised): 2.9 min on 4 vCPUs (AMD EPYC 9R45).", "r²SCAN relaxation in a fixed cell, 2 runs (spin-polarised, cell with vacuum, 5 steps): 5.2 min (20 atoms, 81 k-points) and 21 min (40 atoms, 45 k-points) on 16 vCPUs (AMD EPYC).", "r²SCAN single point (20 atoms, 196 k-points, spin-polarised, cell with vacuum): 3.7 min on 16 vCPUs (AMD EPYC).", "Together these used 18 vCPU-hours and 16 s of an H100.", "These runs were for 5 cuts of its faces together."]}}